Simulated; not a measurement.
{"formula": "Li2AgAuI4", "space_group": "I-42m", "property": "orbital make-up of the electronic states", "method": {"name": "r²SCAN+rVV10, with Löwdin's projections of the states", "program": "our DFT code", "known_error": "In our tests on 61 crystals, our DFT code and VASP agreed within 0.05 eV on a centre and 1 point on a share nine times in ten, but another choice of orbitals often changes a share by 10 to 60% of itself, and typically moves a centre by 0.1 eV, or by 0.3 for an early metal's d and 0.7 for a metal's p."}, "notes": ["Our DFT code projects the states on free atoms' orbitals, made orthogonal by Löwdin's method, and our own script averages over energy, so counts and shares are approximate.", "A shell's centre is the mean energy of the middle 80% of its filled states, over all its element's atoms, and its marks are the means around their 10% and 90% points. Its count includes its share of the bonds, so a formally empty shell has one too.", "Energies are from the valence-band top, and states are counted down to −12 eV, or −17 for I 5p. A shell may have gaps between its marks, so its centre is a mean and needn't be a level. Weight in a distant band can pull a mark far out, and the centre too.", "The shares of the highest filled and the lowest empty state are means over any states that are degenerate with them. Those within 0.3 eV can differ, since a flatter band nearby can outweigh that state.", "These states are calculated without spin–orbit coupling, which would split Au 5d and I 5p.", "The remaining notes are on the crystal's structure and ground state.", "r²SCAN+rVV10 puts Cu's and Ag's filled d levels too high, so such a compound's gap is typically 1 to 2 eV too narrow, and can close.", "With spin–orbit coupling a gap in r²SCAN+rVV10 is usually too narrow, so it needn't be nearer the real one than the gap without."], "caution": "Some of these results are doubtful; see the notes after them.", "values": {"filled_shells": {"Ag 4d": {"electrons_per_atom": 9.9, "centre_eV": -2.96, "lower_mark_eV": -3.9, "upper_mark_eV": -1.3}, "Au 5d": {"electrons_per_atom": 9.8, "centre_eV": -2.38, "lower_mark_eV": -3.8, "upper_mark_eV": -0.5}, "I 5p": {"electrons_per_atom": 5.5, "centre_eV": -2.42, "lower_mark_eV": -4.0, "upper_mark_eV": -0.6}}, "shares_within_0.3_eV_of_the_valence_band_top_percent": {"I 5p": 63, "Au 5d": 26, "Ag 4d": 9, "the rest": 2}, "shares_within_0.3_eV_of_the_conduction_band_bottom_percent": {"I 5p": 14, "the rest": 85}, "shares_of_the_highest_filled_state_percent": {"I 5p": 66, "Au 5d": 23, "Ag 4d": 10, "the rest": 1}, "shares_of_the_lowest_empty_state_percent": {"I 5p": 10, "the rest": 90}}, "structure": {"cell": {"a": 6.472, "c": 12.496}, "sites": [["Li", "4d", 0, 0.5, 0.25], ["Ag", "2a", 0, 0, 0], ["Au", "2b", 0, 0, 0.5], ["I", "8i", 0.2478, 0.2478, 0.3699]], "relaxed_in": "r²SCAN+rVV10", "starting_structure": "a calculated one from the Alexandria database"}, "ground_state": {"method": "r²SCAN+rVV10", "program": "our DFT code", "energy_above_hull_meV_per_atom": 71, "magnetic_order": "none"}, "notes_on_the_results": {"notes": ["The rest of the states lies in shells that aren't named, such as most elements' outer s, or in no orbital, as between the atoms. At the conduction-band bottom it is so large that the named shells are a poor description. Most metals' empty p shells aren't projected on, so their neighbours' counts and shares take in part of that weight."]}, "run_times": {"this_property": ["Our DFT code, r²SCAN+rVV10 single point with density of states (8 atoms, 5×5×5 k-mesh, 10×10×10 k-mesh for the density of states): 41 s on 16 vCPUs (Intel Xeon)."]}}